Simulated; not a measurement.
{"formula": "Ca2NpMoO6", "space_group": "P2_1/c", "property": "effective masses", "method": {"name": "r²SCAN+U without spin–orbit coupling or phonons, as the bare bands' conductivity masses, averaged over each edge's carriers at 300 K", "program": "The DFT code and BoltzTraP2 26.3.1"}, "notes": ["A carrier's mass is the harmonic mean over directions.", "The distance to the next band is the least at one k-point, among the states within 0.1 eV of the edge.", "A density-of-states mass is that of one band with both spins which would hold as many carriers.", "The moments are held in their order, which a real crystal may have lost at 300 K. Another order, even of nearly the same energy, can halve or double a heavy mass.", "These masses can depend strongly on the U, and with the same U two codes differed by a quarter in one of our tests. Real carriers in such a crystal may hop as small polarons, which are left out.", "In reality an actinide's 5f bands are much changed by spin–orbit coupling and by correlation, which are left out, so the figures for any edge that is made of them are only a rough guide.", "Coordinates of k are in the reciprocal axes of the conventional cell.", "The remaining notes are on the crystal's structure and ground state.", "A partly filled 5f shell has several states in r²SCAN, and a calculation can end in one that is up to 0.1 eV per atom above the lowest, with another gap and another ranking of the magnetic orders.", "The ground state's moments on neptunium are the spins alone, without the orbital moments that spin–orbit coupling brings. The real moments on neptunium, and their order, may be quite different, or they may vanish.", "r²SCAN puts the filled 5f levels of neptunium too high and the empty ones too low, so the real gap may be much wider than r²SCAN's, as it was by 1.5 to 2 eV in our tests of three dioxides.", "r²SCAN+U can choose the wrong magnetic order, or give one to a crystal that really has none."], "caution": "Some of these results are doubtful; see the notes after them.", "values": {"electron_mass_mₑ": 12, "electron_masses_by_direction_mₑ": {"at 18° from the normal to the bc plane": 11, "along b": 12, "at 18° from c": 13}, "electron_density_of_states_mass_mₑ": 10, "effective_density_of_conduction_states_at_300_K_per_cm3": 8.4e+20, "conduction_bottom_at": "near k = (0.22, 0.23, −0.71)", "distance_to_the_next_conduction_band_of_its_spin_eV": 0.0, "distance_to_the_conduction_bottom_of_the_other_spin_eV": 0.48, "hole_mass_mₑ": 10, "hole_masses_by_direction_mₑ": {"at 16° from a": 8.3, "at 16° from the normal to the ab plane": 9.1, "along b": 14}, "hole_density_of_states_mass_mₑ": 4.1, "effective_density_of_valence_states_at_300_K_per_cm3": 2.1e+20, "valence_top_at": "zone-boundary point k = (0.5, 0, 0)", "distance_to_the_next_valence_band_of_its_spin_eV": 0.0, "distance_to_the_valence_top_of_the_other_spin_eV": 2.3}, "structure": {"cell": {"a": 5.606, "b": 5.844, "c": 9.798, "beta": 124.4}, "sites": [["Ca", "4e", 0.2662, 0.056, 0.7504], ["Np", "2a", 0, 0, 0], ["Mo", "2d", 0.5, 0, 0.5], ["O", "4e", 0.1362, 0.051, 0.2527], ["O", "4e", 0.2555, 0.6969, 0.061], ["O", "4e", 0.3681, 0.199, 0.0607]], "relaxed_in": "r²SCAN+U (U = 2.7 eV on Mo)", "starting_structure": "a calculated one from the Alexandria database"}, "ground_state": {"method": "r²SCAN+U", "program": "dft", "energy_above_hull_meV_per_atom": 25, "magnetic_order": "ferromagnetic"}, "notes_on_the_results": {"notes": ["The conduction band comes within 0.02 eV of its bottom at the zone-boundary point k = (0.5, 0, 0) too.", "HSE06 puts the conduction bottom at Γ, so the electrons' masses may differ from these.", "HSE06 puts the valence top at Γ, so the holes' masses may differ from these."], "on_the_method": {"known_error": "We have no test on magnets or on bands as narrow as its electrons' and holes', whose masses depend strongly on the functional and the U, and whose real carriers often hop as small polarons."}}, "run_times": {"this_property": ["r²SCAN+U single point with band energies, 6 runs (20 atoms, 160 k-points, spin-polarised): from 41 s (bands at 1 k-point) to 3.0 min (bands at 320 k-points) on 16 vCPUs (Intel Xeon), summing to 11 min.", "BoltzTraP2, band interpolation and Boltzmann transport (20 atoms, 15 bands, 395 irreducible k-points): 8 s on 4 vCPUs (AMD EPYC).", "Together these used 3.0 vCPU-hours."]}}